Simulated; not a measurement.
{"formula": "BaIn(BF4)F2", "space_group": "P1", "property": "refractive index and optical absorption", "method": {"name": "r²SCAN by independent particles, moved to HSE06's gap, without excitons, local fields, phonons or spin–orbit coupling", "program": "dft", "known_error": "In our tests on 54 crystals with direct gaps over 1.2 eV, it missed the refractive index measured below the gap by 3% on average, while Abbe numbers were about a quarter too high, and absorption near the edge was often only half the measured."}, "notes": ["Local fields would lower the index and the absorption most for light polarised perpendicular to its layers. In our tests on four layered semiconductors, that index less the one within the layers was 0.2 to 0.6 too high, so a large birefringence may be half the real one, and a small one many times too small or of the wrong sign.", "The onsets rest on HSE06's gap, which is too narrow in such halides, and leave out excitons, which lower a real edge and so take back part of that error. In our tests on five, that gap lay from 1.5 eV under the measured edge of absorption to 0.3 above it.", "Coordinates of k are in the reciprocal axes of the conventional cell.", "The remaining notes are on the crystal's structure and ground state.", "The gap of a halide in r²SCAN is typically 25 to 35% too narrow, by our tests."], "caution": "The crystal's structure or ground state is in some doubt; see the notes after the results.", "values": {"refractive_index_at_long_wavelengths": 1.63, "electronic_permittivity": 2.64, "refractive_index_at_589_nm": 1.66, "refractive_index_at_589_nm_by_polarisation": {"at 19° from b": 1.64, "at 7° from a": 1.66, "at 39° from c": 1.67}, "birefringence_at_long_wavelengths": 0.024, "birefringence_at_589_nm": 0.035, "abbe_number": 26, "onset_of_direct_absorption_at_1_per_μm_eV": 5.07, "onset_above_band_gap_eV": 0.55, "onset_of_direct_absorption_at_10_per_μm_eV": 5.1, "direct_absorption_at_589_nm_per_μm": 0, "efficiency_of_an_ideal_solar_cell_0.5_μm_thick_by_direct_absorption_percent": 0.0}, "structure": {"cell": {"a": 4.511, "b": 4.8, "c": 7.401, "alpha": 70.74, "beta": 73.52, "gamma": 90.17}, "sites": [["Ba", "1a", 0, 0, 0], ["In", "1a", 0.63, 0.7345, 0.6176], ["B", "1a", 0.2752, 0.3627, 0.2911], ["F", "1a", 0.1318, 0.5813, 0.8339], ["F", "1a", 0.2669, 0.202, 0.4864], ["F", "1a", 0.3943, 0.6591, 0.2364], ["F", "1a", 0.4608, 0.2396, 0.1544], ["F", "1a", 0.589, 1.0221, 0.8134], ["F", "1a", 0.9752, 0.361, 0.2693]], "relaxed_in": "r²SCAN", "starting_structure": "a calculated one from the Alexandria database"}, "ground_state": {"method": "r²SCAN", "program": "dft", "energy_above_hull_meV_per_atom": 52, "magnetic_order": "none"}, "notes_on_the_results": {"notes": ["Every transition is moved up by 0.62 eV, which makes the least direct gap 5.07 eV, as in HSE06. The band gap in HSE06 is 4.51 eV, and without phonons nothing is absorbed between the two.", "The transition across r²SCAN's least direct gap, at the zone-boundary point k = (0.5, 0, 0.5), is allowed: its Kane energy 2|p|²/m is 2.27 eV, as a mean over polarisations.", "Some polarisation reaches 1 per μm at 5.07 eV, and at 5.20 eV all of them do, a spread of 0.14 eV. The first polarisation lies at 15° from a and the last at 31° from c, 89° apart.", "Up to 12 eV, the mean ε₂, smoothed, has peaks of 4.9 at 5.5 eV, 1.1 at 8.4 eV and 1.0 at 9.9 eV.", "The remaining notes are on the crystal's structure and ground state.", "The crystal's relaxation moved far from the starting structure."]}, "run_times": {"this_property": ["HSE06 single point with band energies (9 atoms, 48 k-points, bands at 5 k-points): 21 s on 16 vCPUs (AMD EPYC).", "r²SCAN single point with independent-particle optics, 2 runs (9 atoms, 120 k-points): 30 s (1 k-point for the optics, 23 empty bands) and 14 min (36 empty bands) on 4 vCPUs (AMD EPYC).", "Together these used 63 vCPU-minutes."]}}